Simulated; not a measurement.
{"formula": "Nd3AgSiSe7", "space_group": "P6_3", "property": "orbital make-up of the electronic states", "method": {"name": "r²SCAN+rVV10, with Löwdin's projections of the states", "program": "our DFT code", "known_error": "In our tests on 61 crystals, our DFT code and VASP agreed within 0.05 eV on a centre and 1 point on a share nine times in ten, but another choice of orbitals often changes a share by 10 to 60% of itself, and typically moves a centre by 0.1 eV, or by 0.3 for an early metal's d and 0.7 for a metal's p."}, "notes": ["Our DFT code projects the states on free atoms' orbitals, made orthogonal by Löwdin's method, and our own script averages over energy, so counts and shares are approximate.", "A shell's centre is the mean energy of the middle 80% of its filled states, over all its element's atoms, and its marks are the means around their 10% and 90% points. Its count includes its share of the bonds, so a formally empty shell has one too.", "Energies are from the valence-band top, and states are counted down to −12 eV, or −17 for Nd 5d, Si 3p and Se 4p. A shell may have gaps between its marks, so its centre is a mean and needn't be a level. Weight in a distant band can pull a mark far out, and the centre too.", "The shares of the highest filled and the lowest empty state are means over any states that are degenerate with them. Those within 0.3 eV can differ, since a flatter band nearby can outweigh that state.", "The rest of the states lies in shells that aren't named, such as most elements' outer s, or in no orbital, as between the atoms. Most metals' empty p shells aren't projected on, so their neighbours' counts and shares take in part of that weight.", "The d shell of Nd is wide enough to take in part of the neighbours' states, so its weight in the filled states can be too high.", "These states are calculated without spin–orbit coupling, which would split Se 4p.", "The remaining notes are on the crystal's structure and ground state.", "Nd is calculated as trivalent, with its 4f electrons held in the core, so their moment and levels are left out. Its PAW file is pslibrary's, regenerated with an added f projector that was set by agreement with VASP.", "r²SCAN+rVV10 puts Cu's and Ag's filled d levels too high, so such a compound's gap is typically 0.6 to 1.1 eV too narrow, and can close."], "values": {"filled_shells": {"Ag 4d": {"electrons_per_atom": 9.7, "centre_eV": -3.96, "lower_mark_eV": -4.7, "upper_mark_eV": -1.9}, "Nd 5d": {"electrons_per_atom": 1.8, "centre_eV": null, "lower_mark_eV": null, "upper_mark_eV": -0.9}, "Si 3p": {"electrons_per_atom": 2.3, "centre_eV": null, "lower_mark_eV": null, "upper_mark_eV": -2.4}, "Se 4p": {"electrons_per_atom": 4.6, "centre_eV": -2.33, "lower_mark_eV": -4.6, "upper_mark_eV": -0.7}}, "shares_within_0.3_eV_of_the_valence_band_top_percent": {"Se 4p": 82, "Nd 5d": 7, "Ag 4d": 7, "Si 3p": 1, "the rest": 3}, "shares_within_0.3_eV_of_the_conduction_band_bottom_percent": {"Nd 5d": 81, "Se 4p": 6, "Si 3p": 3, "the rest": 10}, "shares_of_the_highest_filled_state_percent": {"Se 4p": 84, "Ag 4d": 7, "Nd 5d": 5, "Si 3p": 1, "the rest": 3}, "shares_of_the_lowest_empty_state_percent": {"Nd 5d": 82, "Se 4p": 4, "Si 3p": 3, "the rest": 11}}, "structure": {"cell": {"a": 10.673, "c": 6.009}, "sites": [["Ag", "2a", 0, 0, 0], ["Nd", "6c", 0.127, 0.358, 0.0452], ["Si", "2b", "1/3", "2/3", 0.6351], ["Se", "2b", "1/3", "2/3", 0.2614], ["Se", "6c", 0.0956, 0.2703, 0.5295], ["Se", "6c", 0.1081, 0.5855, 0.7837]], "relaxed_in": "r²SCAN+rVV10", "starting_structure": "a calculated one from the Materials Project"}, "ground_state": {"method": "r²SCAN+rVV10", "program": "our DFT code", "energy_above_hull_meV_per_atom": 0, "magnetic_order_without_4f_moments": "none"}, "notes_on_the_results": {"notes": ["Part of Nd 5d lies far down, among the s bands, which pull its lower mark down to −10.3 eV, and can pull its centre too, which comes out at −2.96 eV, so neither is given as a value.", "Part of Si 3p lies far down, among the s bands, which pull its lower mark down to −12.8 eV, and can pull its centre too, which comes out at −6.16 eV, so neither is given as a value."]}, "run_times": {"this_property": ["Our DFT code, r²SCAN+rVV10 single point with density of states (24 atoms, 36 k-points, 324-point k-mesh for the density of states): 1.7 min on 16 vCPUs (AMD EPYC)."]}}